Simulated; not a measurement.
{"material": "SrPd5", "structure_type": "space group P6/mmm", "space_group": "P6/mmm (191)", "method": "Plane-wave PAW DFT, on a perfect, fully ordered crystal. r²SCAN, PBEsol and RPBE each relaxed it at 0 K within its space group, and searched its primitive cell for a lower electronic or magnetic state. Each keeps its own lattice. The main method is r²SCAN, whose lattice and moments any further method takes, with no such search. Spin–orbit coupling is left out unless it's named. Each film or square line is a flawless single crystal at 295 K, with the bulk's bands, and with walls that are assumed to scatter every electron diffusely. Grain boundaries, liners, surface states and confinement are left out, so the narrowest widths only show that model's limit. It's solved in the relaxation-time approximation, in which each state takes the transport time of the nearest patch of the Fermi surface in the bulk's full Boltzmann solution for scattering by phonons. A mean is over 192 evenly spread orientations, as for long grains in series.", "lab_check": "This model passed its lab check on elemental metals' films. With diffuse faces the main method differed from 16 measured rises in resistivity of thin single-crystal films, of 6 elemental metals and nearly all from one laboratory, by 39% on average (12 too low), where our limit for passing is 50%, and gave about half of the one magnet's. It differed from 12 less certain values by a factor of 1.5 on average. An earlier study of this model missed a stricter limit on more films. Lines are unchecked. No compound has a firm check.", "conventional_cell_by_method": {"r²SCAN": {"a_A": 5.4112, "c_A": 4.3923}, "PBEsol": {"a_A": 5.3582, "c_A": 4.3613}, "RPBE": {"a_A": 5.5214, "c_A": 4.4823}}, "primitive_cell_in_r²SCAN": {"vectors_A": [[5.4112, 0.0, 0.0], [-2.7056, 4.6862, 0.0], [0.0, 0.0, 4.3923]], "fractional_sites": [["Sr", 0.0, 0.0, 0.0], ["Pd", 0.3333, 0.6667, 0.0], ["Pd", 0.6667, 0.3333, 0.0], ["Pd", 0.5, 0.0, 0.5], ["Pd", 0.0, 0.5, 0.5], ["Pd", 0.5, 0.5, 0.5]]}, "largest_difference_from_a_fuller_solution_on_the_Cartesian_axes_at_5_to_20_nm_percent": {"r²SCAN": 0.4, "PBEsol": 0.4, "RPBE": 0.3, "r²SCAN with spin–orbit coupling": 0.3}, "widths_nm": [2, 3, 4, 5, 7, 10, 15, 20, 30, 50], "mean_resistivity_uohm_cm": {"r²SCAN": {"bulk": 20.3, "film": [48.4, 39.8, 35.2, 32.3, 29.0, 26.4, 24.3, 23.2, 22.2, 21.4], "line": [77.9, 59.0, 49.4, 43.6, 37.0, 31.9, 27.9, 26.0, 24.0, 22.5]}, "PBEsol": {"bulk": 18.2, "film": [44.2, 36.2, 31.9, 29.3, 26.1, 23.7, 21.8, 20.9, 19.9, 19.2], "line": [72.1, 54.4, 45.4, 39.9, 33.6, 28.9, 25.2, 23.4, 21.6, 20.2]}, "RPBE": {"bulk": 22.1, "film": [51.1, 42.2, 37.4, 34.5, 31.0, 28.3, 26.1, 25.1, 24.0, 23.2], "line": [81.5, 62.0, 52.1, 46.1, 39.2, 34.0, 29.9, 27.9, 25.9, 24.3]}, "r²SCAN with spin–orbit coupling": {"bulk": 21.8, "film": [50.6, 41.7, 37.0, 34.1, 30.6, 27.9, 25.8, 24.7, 23.7, 22.9], "line": [80.8, 61.4, 51.6, 45.6, 38.8, 33.6, 29.5, 27.5, 25.5, 24.0]}}, "least_and_most_of_the_orientations_tried_in_r²SCAN_uohm_cm": {"film": {"5 nm": [22.1, 37.1], "10 nm": [19.6, 29.8], "20 nm": [18.3, 25.8]}, "line": {"5 nm": [26.3, 48.6], "10 nm": [21.9, 34.7], "20 nm": [19.5, 28.1]}}, "by_top_face_in_r²SCAN_uohm_cm": {"(0001), with the current along [11-20]": {"film": {"5 nm": 28.0, "10 nm": 25.2, "20 nm": 23.6}, "line": {"5 nm": 45.3, "10 nm": 33.6, "20 nm": 27.6}}, "(0001), with the current at right angles to [11-20]": {"film": {"5 nm": 28.0, "10 nm": 25.2, "20 nm": 23.6}, "line": {"5 nm": 42.7, "10 nm": 32.3, "20 nm": 27.0}}, "(10-10), with the current along [0001]": {"film": {"5 nm": 22.1, "10 nm": 19.6, "20 nm": 18.3}, "line": {"5 nm": 26.3, "10 nm": 21.9, "20 nm": 19.5}}, "(10-10), with the current at right angles to [0001]": {"film": {"5 nm": 37.0, "10 nm": 29.8, "20 nm": 25.8}, "line": {"5 nm": 45.3, "10 nm": 33.6, "20 nm": 27.6}}, "(11-20), with the current along [0001]": {"film": {"5 nm": 22.1, "10 nm": 19.6, "20 nm": 18.3}, "line": {"5 nm": 26.3, "10 nm": 21.9, "20 nm": 19.5}}, "(11-20), with the current at right angles to [0001]": {"film": {"5 nm": 35.1, "10 nm": 28.6, "20 nm": 25.3}, "line": {"5 nm": 42.7, "10 nm": 32.3, "20 nm": 27.0}}, "(10-11), with the current along [-12-10]": {"film": {"5 nm": 36.0, "10 nm": 28.9, "20 nm": 25.2}, "line": {"5 nm": 46.3, "10 nm": 34.4, "20 nm": 28.1}}, "(10-11), with the current at right angles to [-12-10]": {"film": {"5 nm": 35.3, "10 nm": 27.3, "20 nm": 23.3}, "line": {"5 nm": 44.0, "10 nm": 31.7, "20 nm": 25.6}}}, "mean_resistivity_of_a_10_nm_line": {"range_across_methods_as_percent_of_their_mean": 16.0, "over_copper's_in_the_same_functional": {"r²SCAN": 3.93, "PBEsol": 3.6, "RPBE": 3.91, "r²SCAN with spin–orbit coupling": 4.14}}, "mean_resistivity_of_a_5_nm_line": {"range_across_methods_as_percent_of_their_mean": 14.0, "over_copper's_in_the_same_functional": {"r²SCAN": 3.01, "PBEsol": 2.78, "RPBE": 2.99, "r²SCAN with spin–orbit coupling": 3.15}}, "run_times": ["r²SCAN relaxation of the crystal, with a search for lower electronic states, in the DFT code (6 atoms): 66 s on 32 vCPUs (AMD EPYC).", "PBEsol relaxation of the crystal, with a search for lower electronic states, in the DFT code (6 atoms): 47 s on 32 vCPUs (AMD EPYC 9755).", "RPBE relaxation of the crystal, with a search for lower electronic states, in the DFT code (6 atoms): 39 s on 32 vCPUs (AMD EPYC 9755).", "r²SCAN phonons and phonon-limited resistivity, in the DFT code (6 atoms): 1,227 s on 32 vCPUs (AMD EPYC 9755).", "PBEsol phonons and phonon-limited resistivity, in the DFT code (6 atoms): 90 s on one H100.", "RPBE phonons and phonon-limited resistivity, in the DFT code (6 atoms): 66 s on one H100.", "r²SCAN with spin–orbit coupling phonons and phonon-limited resistivity, in the DFT code (6 atoms): 220 s on one H100."]}